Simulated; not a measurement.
{"film": "amorphous InGaZnO₄ (cooled at 3 K/ps)", "defect": "an oxygen vacancy", "method": "Plane-wave PAW DFT in VASP 6.6.1, with the potentials In_d, Ga_d_GW, Zn, O and H, at 450 eV, in a periodic amorphous cell of about 72 metal atoms, made self-consistent at the one k-point (¼, ¼, ¼). Each run begins with a rough one in PBEsol, which in a charged cell gives a BRMIX warning, as it starts from neutral atoms. Every run is a single point at a structure that r²SCAN relaxed in our DFT code, in a cell that a learned potential had quenched. A defect's structure is a minimum from a search about one site. It needn't be the lowest there, nor its charge the stable one. The cell has one defect for about 100 O, and a uniform background cancels any charge. Its O are matched to the perfect film's by the least movement, which also names any vacant site, and a distance from the defect is from the nearest of that site and its H. r²SCAN and LAK are meta-GGAs, and HSE06 is a screened hybrid. A shift is a core electron's binding energy, as XPS sees it, less its element's mean in the perfect cell. An initial-state shift has no hole, and is that of the depth of r²SCAN's 1s level, for the metals too. A shift with the hole comes from the cost in total energy of taking an electron from one atom's O 1s, In 3d, Ga 2p or Zn 2p shell and out of the cell, while the valence electrons relax, without spin, and the atoms and the other core electrons are held. That cost less the 1s level's depth is set against its mean over eight O, or two atoms of that metal, drawn at random from the perfect cell, and the difference is added to the initial-state shift. A defect's cell is aligned with the perfect one on the levels of the half of the atoms that lie furthest from the defect. The atoms described are any hydroxyl's O, the nearest metal to any H on metal and, where electrons are trapped, the nearby metal or pair of metals whose spheres gain most s electrons in r²SCAN. Beside an H, those must also match the metals that hold the electrons in our DFT code. If that leaves no O or no metal, the most changed one is added, which is that within 4 Å whose 1s level the defect moves most, up or down. In, Ga and Zn count as bonded to O within 2.65, 2.35 and 2.5 Å, and to H within 2.45, 2.2 and 2.25, and H to O within 1.3.", "film's_making": "The film is modelled by 8 cubic, periodic and stoichiometric cells of 168 atoms, with no surface and no hydrogen of their own. A learned potential cooled each from a melt, at 3 K/ps from 1,900 to 700 K, at no pressure. r²SCAN relaxed the cells to zero pressure, though a cube keeps a shear stress of about 1 GPa, and aged them: it put a vacancy (neutral, and +2) or a proton at each O, or a hydride beside each metal atom, relaxed, undid that and relaxed again, and kept any form that was over 0.04 eV lower with no O–O or metal–metal bond. A wider search can still find lower ones. A sputtered or ALD film isn't made so, and its structure may differ.", "known_errors": "An initial-state shift can have the wrong sign beside a defect: in our first 450 or so defects, r²SCAN's hole added 0.4 to 1.0 eV at a hydroxyl, and took 0.3 to 1.0 eV from a metal with trapped electrons, 0.2 ± 0.1 from a hydride's metal and 0.1 ± 0.2 from an O beside a vacancy. Beside a charged defect that was alone, with no free carriers, the shifts would be roughly 0.2 eV higher for each positive charge and lower for each negative one, which can be 100% of them, and that isn't added. The few drawn atoms leave the zero of the shifts with a hole unsure by about 0.04 eV, or 8% of a shift of 0.5 eV. In five defects' cells, a cutoff of 600 eV or four k-points moved r²SCAN's shifts by at most 0.01 eV, or 2% of their mean size. Between gases, such shifts were within about 5% of those of PySCF with all electrons, though each metal had only two or three gases. No larger cell was tried, and no second code has repeated a film.", "lab_check": "Against hydroxyls' measured O 1s shifts in eight crystalline hydroxides and oxyhydroxides, r²SCAN's were 14% (0.16 eV) off on average, mostly too small, which passes our bar of 25%. LAK's and HSE06's were 12% off. In amorphous InGaZnO₄, ZnGa₂O₄ and ZnAl₂O₄, seven separations of O 1s from a metal's line, less the same in that metal's own oxide, were 92% (0.23 eV) off in r²SCAN, which misses that bar, though the sources themselves scatter by 0.1 to 0.3 eV. The shifts of metal–metal bonds in GaSe and InSe had the right sign and were 33% too small, but are too few for a test. No shift at a vacancy or a hydride was checked.", "series": "XPS shifts: oxygen vacancies in amorphous InGaZnO₄ (cooled at 3 K/ps)", "cell": {"name": "cell 4, site 98", "atoms_with_no_defect": "In24 Ga24 Zn24 O96", "side_Å": 12.76, "film's_density_g/cm³": 5.88}, "charge": "+2", "metals_about_the_vacant_site_in_the_perfect_film": "In3", "atoms_within_4_Å_of_the_defect_or_described_below,_by_their_numbers_in_this_cell,_xyz_in_Å": "the vacant site: 0.00 0.00 0.00; O 105: 1.34 -0.69 1.67; In 1: 2.24 0.32 0.16; In 7: -1.48 2.08 0.27; O 97: -1.95 -1.12 1.34; O 82: -1.42 -1.29 -1.81; In 5: -0.21 -2.02 1.78; Ga 31: -2.53 -1.15 -0.37; O 94: -2.64 0.66 -0.81; O 161: -0.90 1.50 2.43; O 158: 2.00 1.69 -1.48; O 106: -0.91 2.13 -2.05; O 163: 2.43 -1.62 -1.10; Ga 42: -1.76 0.42 -2.55; O 80: 0.15 -3.23 -0.07; O 152: 2.17 2.12 1.43; O 91: 0.01 3.47 0.46; Ga 33: 0.82 2.23 2.68; Ga 41: 1.97 -3.26 -0.33; In 9: 0.90 1.74 -3.29; In 8: -0.58 -3.14 -2.35", "atoms": [{"line": "O 1s of atom 105", "is": "the most changed O within 4 Å", "neighbours_(and_how_many_O_each_metal_has)": "In at 2.02 Å (5 O), In at 2.05 Å (5 O), In at 2.17 Å (5 O)", "from_the_defect_Å": 2.24, "in_the_perfect_film": "In at 2.06 Å (6 O), In at 2.09 Å (5 O), In at 2.13 Å (6 O)", "moved_from_there_Å": 0.63, "initial-state_shift_in_r²SCAN_eV": 0.04, "of_which_the_change_from_the_perfect_film_eV": 0.76, "shift_with_the_hole_eV": {"r²SCAN": -0.11, "LAK": -0.09, "HSE06": -0.09}}, {"line": "In 3d of atom 7", "is": "the most changed metal within 4 Å", "neighbours": "O at 2.05, 2.07, 2.13, 2.30, 2.39 and 2.51 Å; nearest metal Zn at 2.94 Å", "from_the_defect_Å": 2.57, "in_the_perfect_film": "O at 2.05, 2.10, 2.10, 2.22, 2.42 and 2.43 Å; nearest metal Zn at 3.11 Å", "moved_from_there_Å": 0.52, "initial-state_shift_in_r²SCAN_eV": 0.71, "of_which_the_change_from_the_perfect_film_eV": 0.9, "shift_with_the_hole_eV": {"r²SCAN": 0.63, "LAK": 0.65, "HSE06": 0.67}}], "other_atoms_within_4_Å": {"columns": "the atom (and its neighbours), its distance from the defect in Å, its initial-state shift in r²SCAN, and the change in that from the perfect film, in eV", "rows": ["In 1 (5 O, was 6 O) 2.27 0.25 0.74", "O 97 (InGaZn) 2.62 0.21 0.27", "O 82 (InGa2, was In2Ga2) 2.63 0.21 -0.01", "In 5 (5 O, was 6 O) 2.70 0.10 0.12", "Ga 31 (4 O) 2.80 -0.02 0.10", "O 94 (InGa2Zn) 2.84 0.51 0.54", "O 161 (In2Ga2) 2.99 0.20 0.09", "O 158 (In3Zn) 3.01 0.92 0.48", "O 106 (In2Ga2) 3.10 0.55 0.33", "O 163 (InGa2Zn) 3.12 0.35 0.36", "Ga 42 (5 O) 3.12 0.26 0.08", "O 80 (In2GaZn) 3.23 0.59 0.11", "O 152 (In3Ga) 3.35 0.34 0.12", "O 91 (In2Ga) 3.50 0.19 0.39", "Ga 33 (4 O) 3.58 0.09 0.03", "Ga 41 (4 O) 3.82 0.22 0.06", "In 9 (5 O) 3.83 0.68 0.22", "In 8 (6 O) 3.96 -0.27 -0.02"]}, "initial-state_shifts_in_r²SCAN_of_the_cell's_95_O": {"mean_change_from_the_perfect_film_of_the_11_within_4_Å_eV": 0.31, "greatest_eV": {"here": 0.92, "at_the_same_sites_in_the_perfect_film": 0.93}, "number_over_+0.8_eV": {"here": 2, "at_the_same_sites_in_the_perfect_film": 2}}, "rough_addition_to_the_shifts_beside_the_defect_if_it_were_alone,_with_no_background_or_free_carriers,_as_a_point_charge_in_the_film's_calculated_static_permittivity_eV": 0.41, "mean_seconds_for_one_hole_on_16_vCPUs,_with_the_last_two_starting_from_r²SCAN's_orbitals": {"the start in PBEsol": 240, "r²SCAN": 444, "LAK": 458, "HSE06": 2460}, "run_times": ["r²SCAN ground state, with core levels and field gradients, in VASP, 2 runs (167 to 168 atoms): 423 to 926 s each on 16 vCPUs (AMD EPYC, Intel Xeon).", "single points with a core hole in r²SCAN, then LAK, then HSE06, in VASP, 2 runs (167 atoms): 3,432 to 3,774 s each on 16 vCPUs (AMD EPYC).", "LAK ground state, with core levels and field gradients, in VASP (167 atoms): 904 s on 16 vCPUs (AMD EPYC).", "HSE06 ground state, with core levels and field gradients, in VASP (167 atoms): 2,351 s on 16 vCPUs (Intel Xeon)."]}